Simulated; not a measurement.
{"formula": "YMnFeP2", "space_group": "I-4m2", "property": "magnetic ground state among collinear orders", "method": {"name": "r²SCAN", "program": "dft", "known_error": "On metals of V to Ni other than oxides and halides in our tests, it told rightly whether a magnet has a net moment or is an antiferromagnet in 82 of 96, made strong magnets' net moments 14% too large on average, and gave moments to 13 of 22 that have no magnetic order. Its competing phases and elements may have used any of our builds. Put on one zero, their energies agreed within 0.13 meV per atom in nine of ten, but about one magnetic run in fifty ended in another state."}, "notes": ["The moments are spins alone, and a site's is that within a sphere whose radius is about 0.4 of its atom's shortest bond.", "r²SCAN puts the magnetic metals Cr, Fe and Co too low in energy beside many of their compounds, so one that has been made can seem unstable, most of all where that element is among its competing phases.", "Plain r²SCAN's moments in the antiferromagnetic metals that we tested were about right where the measured ones are large, but 1 to 2 μB too high where those are about 2 μB or less. Plain r²SCAN also gives moments, small or large, to many metals that have no magnetic order."], "caution": "Some of these results are doubtful; see the notes after them.", "structure": {"cell": {"a": 3.857, "c": 9.993}, "sites": [["Y", "2a", 0, 0, 0], ["Mn", "2c", 0, 0.5, 0.25], ["Fe", "2d", 0, 0.5, 0.75], ["P", "4e", 0, 0, 0.3739]], "relaxed_in": "r²SCAN", "starting_structure": "a calculated one from the Alexandria database"}, "values": {"magnetic_order": "antiferromagnetic", "kind_of_order_is_decided_in_this_method": true, "net_moment_μB_per_formula_unit": 0.0, "site_moments_μB": {"Mn": [2.65, -2.65], "Fe": [2.07, -2.07]}, "list_of_orders": [{"order": "the ground state's order (spins opposed in half of the Fe–Mn pairs at 2.73 Å and all at 5.00 Å)", "energy_meV_per_magnetic_atom": -41}, {"order": "spins opposed in all of the Fe–Mn pairs at 2.73 Å and none at 5.00 Å", "energy_meV_per_magnetic_atom": -35}, {"order": "parallel spins", "energy_meV_per_magnetic_atom": 0}, {"order": "spins opposed in half of the Fe–Mn pairs at 2.73 Å and none at 5.00 Å", "energy_meV_per_magnetic_atom": 6.3}, {"order": "Fe opposed to Mn (spins opposed in all of the Fe–Mn pairs at 2.73 Å and all at 5.00 Å) (1.5 μB on Fe)", "energy_meV_per_magnetic_atom": 42}]}, "ground_state": {"method": "r²SCAN", "program": "dft", "energy_above_hull_meV_per_atom": 176}, "notes_on_the_results": {"notes": ["By their coarse meshes of k-points, the list's energies can be several meV off.", "Spins are opposed in half of the Fe–Mn pairs at 2.73 Å and in all of the Fe–Fe pairs at 3.86 Å.", "This is the lowest state found from 20 collinear starts. The list's distances and energies, per Mn or Fe atom, are from rougher runs with fewer k-points, on one structure close to the final one. With the two compared states relaxed and with the full k-points, this state lies 10.6 meV per Mn or Fe atom below parallel spins. The list leaves out further states, from +37 up.", "In its magnetic order, a distortion strains the crystal by up to 1.2%, which is averaged out in the structure that is given."]}}